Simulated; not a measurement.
{"formula": "Ag2CdSiSe2S2", "space_group": "Fmm2", "property": "surface energy and band edges", "of": {"face": "(1 0 0)", "termination": "half a plane of Ag, with S at 0.26 Å beneath it as cut"}, "method": {"name": "r²SCAN on a slab", "program": "dft"}, "notes": ["The cut leaves half of one plane on each side, and a face that ends in a whole plane can have very different values.", "The cut breaks 4.1 Ag–S (2.53 Å), 4.1 Ag–Se (2.66 Å) and 4.1 Cd–S (2.60 Å) bonds per nm², for the two new faces together.", "The slab is bare and stoichiometric. A learned potential (PET-OMat) chose its cut and starting positions, from which r²SCAN relaxed it.", "The remaining notes are on the crystal's structure and ground state.", "r²SCAN puts Cu's and Ag's filled d levels too high, so such a compound's gap is typically 0.6 to 1.1 eV too narrow, and can close."], "caution": "Some of these results are doubtful; see the notes after them.", "structure": {"cell": {"a": 7.944, "b": 8.165, "c": 11.811}, "sites": [["Ag", "8b", 0.25, 0.25, 0], ["Cd", "4a", 0, 0, 0.2357], ["Si", "4a", 0, 0, 0.7329], ["Se", "8c", 0, 0.2212, 0.8516], ["S", "8d", 0.2168, 0, 0.6246]], "relaxed_in": "r²SCAN", "starting_structure": "a calculated one from the Open Quantum Materials Database", "slab": {"atoms": 24, "thickness_A": 11.9, "surface_cell": {"a": 7.18, "b": 7.18, "gamma": 110.7}}}, "values": {"surface_energy_J_per_m2": null, "ionisation_energy_eV": null, "electron_affinity_eV": null}, "ground_state": {"method": "r²SCAN", "program": "dft", "energy_above_hull_meV_per_atom": 38, "magnetic_order": "none"}, "notes_on_the_results": {"notes": ["More than 3.5 Å below the face, neighbouring atoms move 0.5 Å against each other as the slab relaxes, so it may no longer be a piece of this crystal. So its figures are unreliable, and none is given as a value."], "on_the_method": {"known_error": "None applies, since it gives no value."}}, "run_times": {"this_property": ["The learned potential PET-OMat, first guess at the structure, which DFT may not use (8 atoms): 11 s on 4 vCPUs (AMD EPYC).", "The learned potential PET-OMat, screening and relaxations of candidate slabs, 4 runs (at most 128 atoms): from 49 s (1 face) to 5.0 min (13 faces) on 16 vCPUs (AMD EPYC), summing to 8.9 min.", "r²SCAN single point, 9 runs: from 19 s (24 atoms, 16 k-points, cell with vacuum) to 3.0 min (64 atoms, 40 k-points, cell with vacuum) on 16 vCPUs (AMD EPYC), summing to 8.7 min.", "r²SCAN single point, 4 runs: from 16 s (8 atoms, 144 k-points) to 46 s (24 atoms, 9 k-points, cell with vacuum) on 4 vCPUs (AMD EPYC), summing to 96 s.", "r²SCAN relaxation in a fixed cell, 4 runs (cell with vacuum): from 42 s (24 atoms, 16 k-points, 6 steps) to 1.7 min (48 atoms, 12 k-points, 6 steps) on 16 vCPUs (AMD EPYC), summing to 4.4 min.", "r²SCAN single point with band energies (40 atoms, 16 k-points, bands at 20 k-points, cell with vacuum): 64 s on 16 vCPUs (AMD EPYC).", "r²SCAN single point with band energies, 2 runs (8 atoms, bands at 1 k-point): 10 s (75 k-points) and 10 s (5×5×5 k-mesh) on 4 vCPUs (AMD EPYC).", "HSE06 single point with band energies (8 atoms, 75 k-points, bands at 1 k-point): 17 s on 16 vCPUs (AMD EPYC).", "HSE06 single point (24 atoms, 9 k-points, cell with vacuum): 69 s on 16 vCPUs (AMD EPYC).", "Together these used 6.7 vCPU-hours.", "These runs were for 4 cuts of its faces together."]}}